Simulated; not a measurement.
{"film": "amorphous La₂Si₂O₇", "guest": "Rb", "method": "Plane-wave PAW DFT in our DFT code, at Γ, in fixed periodic cells with one added atom of the guest. Many starts were proposed by a learned potential, and r²SCAN found every structure here, with a cutoff of 330 eV, coarse grids and a held total spin. Energies are single points at those structures, with a free spin and the program's search for lower electronic states, in r²SCAN, r²SCAN+rVV10 and PBEsol at 570 eV, and in HSE06 and DD-PBE0 at 510 eV. (The cutoffs are smooth, and the program's warnings quote their upper ends, 10% higher.) Another method may prefer another site, spin or path than r²SCAN's. DD-PBE0 is PBE0 with 1/ε∞ of exact exchange, here 0.31. A full shell with a wide gap was tested for a magnetic state only in r²SCAN. There is no spin–orbit coupling, and no thermal or zero-point term. A cell's highest filled and lowest empty Kohn–Sham levels are given where they lie at the guest, shifted for its images, which can put them outside the gap.", "cells": "The film is modelled by 6 periodic cells, with no surface, which were chosen from 8 for a low energy, a wide gap and few dangling bonds. First the learned potential PET-MAD-S 1.6 quenched them from the melt at a median rate of about 70 K/ps, with springs to keep hot anions from pairing. r²SCAN, in an earlier build of our DFT code, then aged each by keeping whichever of over 100 local disturbances lowered it, and r²SCAN+rVV10 relaxed it to zero stress. This record uses 2 of them.", "check_against_measurements": "We found no measured energy of solution or charge level to check these against. Ten ions' bonds in silica, two silicate glasses and As₂Se₃ were a mean of 3.7% from those in X-ray absorption, and mostly too long, which missed our mark of 3%. The measured ions have compensating charges nearby, which these lack, and six are in a glass of another composition.", "known_errors": "Cells scatter by a median 0.14 eV, and in 10 trials another seed's first search moved the stablest energy by a mean of 0.15 eV (each about 6% of a typical one), and at worst by 0.65 eV. In cells four times as large, 9 energies at charge +1 moved by a mean of 0.02 eV (about 1%), 16 at +2 by 0.10 eV (2%), and 10 at higher charges by 0.25 eV (5%), and at worst by 0.53 eV. About a tenth of charged sites have a potential that is centred away from the guest, and can be further off. VASP's r²SCAN, at the same structures, differed from 21 energies of solution by a mean of 0.04 eV (1.5%). A search twice as hard found a site over 0.1 eV lower for 16 of 81 charges, and ended that much higher for 3. Real films have rarer and deeper sites, and other defects, than a few small cells do, and their density may differ.", "film_alone": {"atoms_in_a_cell": {"La": 20, "O": 70, "Si": 20}, "density_g_per_cm3": 4.71, "r²SCAN_permittivity_at_Γ_as_a_median_of_three_cells": {"static": 13.55, "optical": 3.24}, "gap_at_Γ_eV": {"r²SCAN": 4.78, "r²SCAN+rVV10": 4.72, "PBEsol": 4.19, "HSE06": 6.01, "DD-PBE0": 7.32}}, "definitions": "An energy of solution is that of moving one atom from its own crystal (bcc Rb, relaxed in each semilocal method on a dense mesh), or from the vacuum, to the lowest site found in a cell. Any electrons go to or from the middle of that method's gap. A real contact sets another Fermi level, and each eV higher adds the charge × 1 eV, so a negative energy needn't mean that the metal dissolves. A charge is the whole cell's, and needn't be the guest's oxidation state. Its images are corrected by Kumagai and Oba's scheme. Charges from 0 to +1 were tried. A learned potential relaxed over 100 starts in a cell, in its voids and its bonds, and at each charge r²SCAN relaxed the lowest few and some others. The guest replaces no atom, so a slow reaction with the film could end lower. A charge has values only if r²SCAN leaves no loose electron, hole or spin in the film in at least half of the cells, though the film's own bonds may take up or give a pair of electrons. A level under 0 or over the gap lies in a band. Two of the film's atoms count as bonded up to 0.33 Å over their covalent radii's sum, unless both are Si, Ge, B or P and they share two or more N, O or C neighbours. A bond is listed as broken or made only if their distance also changes by over 0.5 Å, and a metal's contacts with metals, Si or Ge aren't listed.", "stablest_charge_at_mid-gap": {"r²SCAN": "+1", "r²SCAN+rVV10": "+1", "PBEsol": "+1", "HSE06": "+1", "DD-PBE0": "+1"}, "its_mean_energy_of_solution_eV": {"from_its_crystal": {"r²SCAN+rVV10": -1.71, "PBEsol": -1.32}, "from_the_free_atom": {"r²SCAN+rVV10": -2.54, "PBEsol": -2.15, "HSE06": -1.85, "DD-PBE0": -2.02}}, "references'_moments_μB": {"the_free_atom": 1.0}, "methods_agree_on": {"the_sign_from_its_crystal": true, "the_sign_from_the_free_atom": true}, "by_charge": {"+1": {"mean_from_its_crystal_eV": {"r²SCAN+rVV10": -1.71, "PBEsol": -1.32}, "mean_from_the_free_atom_eV": {"r²SCAN+rVV10": -2.54, "PBEsol": -2.15, "HSE06": -1.85, "DD-PBE0": -2.02}, "r²SCAN_lowest_sites": {"cell 1": {"charge_correction_in_that_eV": 0.15, "film's_bonds_changed": "none", "neighbours_Å": "O 2.54, O 2.60, O 2.69, O 2.85, O 2.90, O 2.91, O 3.00, O 3.30, O 3.33, La 3.35", "guest's_Bader_charge_e": 0.84, "cell's_moment_μB": 0}, "cell 2": {"from_its_crystal_eV": -1.49, "charge_correction_in_that_eV": 0.14, "film's_bonds_changed": {"broken": {"La–O": 2}, "made": {"La–O": 2}}, "neighbours_Å": "O 2.71, O 2.77, O 2.81, O 2.81, O 2.96, O 3.01, O 3.05, O 3.07, O 3.19, O 3.27", "guest's_Bader_charge_e": 0.85, "cell's_moment_μB": 0}}}}, "charges_with_no_value": {"0": "In r²SCAN an electron lies in the film, away from the guest, in most or all of the cells."}, "run_times": ["the guest's starting places, by geometry alone, 2 runs: 11 to 12 s each on 4 vCPUs (AMD EPYC 9755).", "relaxations with a learned potential, and not DFT, 8 runs (111 atoms): 8 to 36 s each on one shared H100.", "relaxations at each charge, in r²SCAN at the searches' cutoff, in our DFT code, 2 runs (111 atoms): 59 to 64 s each on one H100.", "single points in r²SCAN, then r²SCAN+rVV10, then PBEsol, with the search for lower states, in our DFT code, 4 runs (110 to 111 atoms): 94 to 200 s each on 8 vCPUs (AMD EPYC, AMD EPYC 9755, Intel Xeon).", "single points in HSE06, then DD-PBE0, with the search for lower states, in our DFT code, 2 runs (110 atoms): 14 to 22 s each on one H200.", "single points in HSE06, then DD-PBE0, with the search for lower states, in our DFT code, 2 runs (111 atoms): 16 to 17 s each on one H100.", "relaxations of the film with the guest taken out, in r²SCAN at the searches' cutoff, in our DFT code, 2 runs (110 atoms): 121 to 132 s each on 4 vCPUs (AMD EPYC 9755).", "single points in r²SCAN, with the search for lower states, in our DFT code (110 atoms): 90 s on 8 vCPUs (AMD EPYC 9755).", "the free atom in r²SCAN, in our DFT code (1 atoms): 24 s on 8 vCPUs (AMD EPYC).", "the free atom in r²SCAN+rVV10, in our DFT code (1 atoms): 31 s on 8 vCPUs (AMD EPYC).", "the free atom in PBEsol, in our DFT code (1 atoms): 10 s on 8 vCPUs (AMD EPYC).", "the free atom in HSE06, in our DFT code (1 atoms): 27 s on 8 vCPUs (AMD EPYC).", "the free atom in DD-PBE0, in our DFT code (1 atoms): 51 s on 8 vCPUs (AMD EPYC 9755).", "the guest's own crystal, relaxed in r²SCAN, in our DFT code (1 atoms): 12 s on 8 vCPUs (AMD EPYC).", "the guest's own crystal, relaxed in r²SCAN+rVV10, in our DFT code (1 atoms): 15 s on 8 vCPUs (AMD EPYC).", "the guest's own crystal, relaxed in PBEsol, in our DFT code (1 atoms): 9 s on 8 vCPUs (AMD EPYC)."]}